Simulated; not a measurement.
{"formula": "RbIn5S8", "space_group": "C2/m", "property": "point defect", "of": {"defect": "Sn on In's site", "site": ["In", "2d", 0, 0.5, 0.5]}, "method": {"name": "DD-RSH-CAM supercell at one k-point, with the atoms held where r²SCAN left them after a search in PBEsol, and corrected for its size", "program": "VASP 6.6.1, with our DFT code for the band gap and the permittivities, and pydefect 0.10.1 for the correction", "known_error": "Seventeen donors' levels were 0.19 eV from measured ones on average, but the six deeper than 0.1 eV were 0.4 off and the worst 1.7."}, "notes": ["VASP then ran DD-RSH-CAM on four of the defect's structures and on the perfect cell, with the atoms held. Those are the states that were stable in r²SCAN or might become so, and the hybrid hasn't tested any other charge. The valence-band top is the perfect cell's highest level, moved by r²SCAN's step from its k-point to the true top, and the gap of 2.7 eV is DD-RSH-CAM's by our DFT code. DD-RSH-CAM's share of exact exchange falls from 100% at short range to 16% at long range, which is the inverse of the crystal's electronic permittivity, and is half way between at 0.4 Å.", "Only the nearest neighbours are listed, so longer bonds may be left out.", "The remaining notes are on the crystal's structure and ground state.", "The gap in r²SCAN is typically 20 to 30% too narrow, by our tests."], "caution": "Some of these results are doubtful; see the notes after them.", "values": {"host_band_gap_eV": 2.74, "stable_charges": null, "transition_levels": [{"charges": "+1/-1", "above_valence_band_eV": null, "below_conduction_band_eV": null}]}, "structure": {"cell": {"a": 19.122, "b": 3.883, "c": 9.346, "beta": 103.11}, "sites": [["Rb", "2a", 0, 0, 0], ["In", "2d", 0, 0.5, 0.5], ["In", "4i", 0.1484, 0, 0.4224], ["In", "4i", 0.2111, 0, 0.8389], ["S", "4i", 0.0837, 0, 0.6313], ["S", "4i", 0.2634, 0, 0.3469], ["S", "4i", 0.3345, 0, 0.0209], ["S", "4i", 0.4264, 0, 0.705]], "relaxed_in": "r²SCAN", "starting_structure": "a calculated one from the Materials Project"}, "ground_state": {"method": "r²SCAN", "program": "our DFT code", "energy_above_hull_meV_per_atom": 0, "magnetic_order": "none"}, "notes_on_the_results": {"notes": ["Charges from +1 to −1 were calculated, in a supercell of 56 atoms whose images lie 11.2 Å apart. There, at one mean-value k-point, away from Γ, VASP relaxed 13 defect structures with PBEsol, and then, with r²SCAN, the best at each charge that the defect held. A relaxation stops, often at its first step in the second functional, once it is predicted to gain under 4 meV more in the first or 8 meV in the second, and that gain is counted. One that runs out of steps may have up to 50 meV left. The size correction (after Kumagai and Oba) uses a static permittivity of 16 to 29 by axis. Of three sites it is on the one that is lowest at a charge of +1, by 0.03 and 0.10 eV in PBEsol. Its other charges were started only there, and on another site its levels may differ.", "As the Fermi level rises through the gap, the defect's charge seems to go from +1 to −1. (+1/−1) isn't settled: at a charge of 0, the study in r²SCAN, with self-interaction taken out, traps its electron, and the hybrid binds it less than that study does, and by under 0.6 eV if at all, on a structure from that study. Whatever that state's energy, the charges +1 and −1 cross 2.42 eV above the valence-band top and 0.32 eV below the conduction-band bottom, so the donor level is at least that deep. The charge of −1 may not be stable at all, since the state at a charge of 0 may lie lower.", "Counting from the valence-band top, the study from r²SCAN's energies, in HSE06's gap of 2.3 eV, has (+1/0) at 1.83 eV. That puts (+1/0) 0.50 eV below HSE06's conduction-band bottom. That study's energy at a charge of 0 isn't plain r²SCAN's, whose self-interaction tends to spread a carrier. The trapped electron's energy is taken from its orbital, as calculated in the same structure without that carrier. Not all of that study's levels are settled.", "At a charge of +1, it has 6 S at 2.58 Å, where In had 6 S at 2.63 Å. At a charge of −1, it has 6 S at 2.76 to 2.81 Å, where In had 6 S at 2.63 Å.", "With self-interaction taken out, the study in r²SCAN traps an electron 0.50 eV from the conduction-band bottom, at a charge of 0. Methods can differ by half an eV or more on such a carrier, even on one structure.", "These further numbers aren't settled. A state at a charge of 0 isn't counted, since a carrier is bound less than in r²SCAN with its self-interaction taken out. If it is counted, then by DD-RSH-CAM's own states, at +1, 0 and −1, the metastable (+1/0) lies 0.28 eV below the conduction-band bottom.", "No starting structure put a second electron into the first one's distortion, so a state with two may lie lower than any here, which would deepen its level or add one."]}, "run_times": {"this_property": ["Our DFT code, r²SCAN DFPT permittivity and Born charges with their ground state (14 atoms, 60 k-points, further k-points of its own for the field's response): 47 s on 16 vCPUs (AMD EPYC).", "Our DFT code, RPA@r²SCAN dielectric matrix at one q-point with its ground state (14 atoms, 3 k-points, 1,410 empty bands, 150 eV screening cutoff): 44 s on 16 vCPUs (Intel Xeon).", "Our DFT code, DD-RSH-CAM single point (14 atoms, 36 k-points): 95 s on 16 vCPUs (Intel Xeon).", "Our DFT code, DD-RSH-CAM's screened stand-in single point with band energies (14 atoms, 36 k-points, bands at 3 k-points): 2.9 min on 16 vCPUs (Intel Xeon).", "Our DFT code, r²SCAN single point (14 atoms, 24 k-points): 11 s on 4 vCPUs (Intel Xeon).", "Our DFT code, HSE06 single point with band energies (14 atoms, 36 k-points, bands at 3 k-points): 2.3 min on 16 vCPUs (Intel Xeon).", "Our DFT code, r²SCAN single point with band energies (14 atoms, 60 k-points, bands at 4 k-points): 16 s on 4 vCPUs (Intel Xeon).", "Our DFT code, r²SCAN DFPT Γ-point phonons, permittivity and Born charges with their ground state (14 atoms, 60 k-points, further k-points of its own for the field's response): 54 s on 16 vCPUs (AMD EPYC).", "Our DFT code, r²SCAN DFPT Γ-point phonons with their ground state (14 atoms, 192 k-points): 65 s on 16 vCPUs (AMD EPYC).", "pydefect, finite-size charge corrections, 19 runs: 2 to 3 s each on 4 vCPUs, summing to 44 s.", "Its runs, timed or not, include those on the perfect crystal, and the semilocal search for the defect's structures."]}}